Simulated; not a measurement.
{"formula": "AgBi2ScS5", "space_group": "Cmc2_1", "property": "orbital make-up of the electronic states", "method": {"name": "r²SCAN, with Löwdin's projections of the states", "program": "our DFT code", "known_error": "In our tests on 61 crystals, our DFT code and VASP agreed within 0.05 eV on a centre and 1 point on a share nine times in ten, but another choice of orbitals often changes a share by 10 to 60% of itself, and typically moves a centre by 0.1 eV, or by 0.3 for an early metal's d and 0.7 for a metal's p."}, "notes": ["Our DFT code projects the states on free atoms' orbitals, made orthogonal by Löwdin's method, and our own script averages over energy, so counts and shares are approximate.", "A shell's centre is the mean energy of the middle 80% of its filled states, over all its element's atoms, and its marks are the means around their 10% and 90% points. Its count includes its share of the bonds, so a formally empty shell has one too.", "Energies are from the valence-band top, and states are counted down to −12 eV, or −17 for Bi 6s, Bi 6p, Sc 3d and S 3p. A shell may have gaps between its marks, so its centre is a mean and needn't be a level. Weight in a distant band can pull a mark far out, and the centre too.", "The shares of the highest filled and the lowest empty state are means over any states that are degenerate with them. Those within 0.3 eV can differ, since a flatter band nearby can outweigh that state.", "The rest of the states lies in shells that aren't named, such as most elements' outer s, or in no orbital, as between the atoms. Most metals' empty p shells aren't projected on, so their neighbours' counts and shares take in part of that weight.", "The d shell of Sc is wide enough to take in part of the neighbours' states, so its weight in the filled states can be too high.", "These states are calculated without spin–orbit coupling, which would split Bi 6p.", "The remaining notes are on the crystal's structure and ground state.", "r²SCAN puts Cu's and Ag's filled d levels too high, so such a compound's gap is typically 0.6 to 1.1 eV too narrow, and can close.", "With spin–orbit coupling a gap in r²SCAN is usually too narrow, so it needn't be nearer the real one than the gap without."], "structure": {"cell": {"a": 3.892, "b": 16.383, "c": 13.454}, "sites": [["Ag", "4a", 0, 0.0633, 0], ["Bi", "4a", 0, 0.3775, 0.1939], ["Bi", "4a", 0, 0.3945, 0.7905], ["Sc", "4a", 0, 0.2858, 0.4385], ["S", "4a", 0, 0.0089, 0.6615], ["S", "4a", 0, 0.126, 0.4204], ["S", "4a", 0, 0.2152, 0.058], ["S", "4a", 0, 0.2287, 0.795], ["S", "4a", 0, 0.4371, 0.3769]], "relaxed_in": "r²SCAN", "starting_structure": "a calculated one from the Alexandria database"}, "values": {"filled_shells": {"Ag 4d": {"electrons_per_atom": 9.8, "centre_eV": -3.32, "lower_mark_eV": -4.5, "upper_mark_eV": -1.2}, "Bi 6s": {"electrons_per_atom": 1.9, "centre_eV": -10.56, "lower_mark_eV": -14.1, "upper_mark_eV": -4.3}, "Bi 6p": {"electrons_per_atom": 2.2, "centre_eV": null, "lower_mark_eV": null, "upper_mark_eV": -1.8}, "Sc 3d": {"electrons_per_atom": 1.6, "centre_eV": null, "lower_mark_eV": null, "upper_mark_eV": -1.0}, "S 3p": {"electrons_per_atom": 4.7, "centre_eV": -2.63, "lower_mark_eV": -4.8, "upper_mark_eV": -0.8}}, "shares_within_0.3_eV_of_the_valence_band_top_percent": {"S 3p": 70, "Ag 4d": 20, "Sc 3d": 3, "Bi 6p": 2, "Bi 6s": 2, "the rest": 2}, "shares_within_0.3_eV_of_the_conduction_band_bottom_percent": {"Bi 6p": 63, "S 3p": 13, "Sc 3d": 4, "Bi 6s": 1, "Ag 4d": 1, "the rest": 18}, "shares_of_the_highest_filled_state_percent": {"S 3p": 72, "Ag 4d": 23, "Sc 3d": 3, "Bi 6p": 1, "the rest": 1}, "shares_of_the_lowest_empty_state_percent": {"Bi 6p": 67, "S 3p": 9, "Sc 3d": 2, "Bi 6s": 1, "Ag 4d": 1, "the rest": 19}}, "ground_state": {"method": "r²SCAN", "program": "our DFT code", "energy_above_hull_meV_per_atom": 68, "magnetic_order": "none"}, "notes_on_the_results": {"notes": ["Part of Bi 6p lies far down, among the s bands, which pull its lower mark down to −12.2 eV, and can pull its centre too, which comes out at −4.57 eV, so neither is given as a value.", "Part of Sc 3d lies far down, among the s bands, which pull its lower mark down to −9.3 eV, and can pull its centre too, which comes out at −2.81 eV, so neither is given as a value."]}, "run_times": {"this_property": ["Our DFT code, r²SCAN single point with density of states (18 atoms, 147 k-points, 1,125-point k-mesh for the density of states): 1.8 min on 16 vCPUs (AMD EPYC)."]}}